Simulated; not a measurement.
{"formula": "PbAlO(BO3)", "space_group": "Pnma", "property": "relaxed structure and ground state", "method": {"name": "PBE", "program": "dft", "in_general": "The crystal is relaxed with density functional theory in a plane-wave PAW code, using PBE, a GGA functional, with spin. DFT starts from a learned potential's guess (PET-MAD or PET-OMat) where that lies near the starting structure, and from the starting structure too where the guess goes far. A few collinear magnetic orders are tried wherever a moment survives, and the relaxation keeps the starting symmetry unless such an order lowers it. All this is at 0 K, for perfectly ordered crystals, without zero-point energy, spin–orbit coupling, a Hubbard U or long-range dispersion forces.", "caveats": ["Spin–orbit coupling, which is left out, may narrow this gap. In our tests on 186 insulators with lead, pooled over methods from PBE and r²SCAN to hybrids and G₀W₀, it took 0.3 eV off the gap in the median, and up to 1.4."]}, "structure": {"cell": {"a": 7.161, "b": 5.824, "c": 8.115}, "sites": [["Pb", "4c", 0.0753, 0.25, 0.3613], ["Al", "4a", 0, 0, 0], ["B", "4c", 0.271, 0.25, 0.7565], ["O", "4c", 0.1644, 0.25, 0.899], ["O", "4c", 0.4055, 0.25, 0.3887], ["O", "8d", 0.1731, 0.5451, 0.1836]], "relaxed_in": "PBE", "starting_structure": "a measured one from the Crystallography Open Database", "before_relaxation": {"space_group": "Pnma", "cell": {"a": 6.921, "b": 5.713, "c": 8.021}, "sites": [["Pb", "4c", 0.0623, 0.25, 0.3619], ["Al", "4a", 0, 0, 0], ["B", "4c", 0.2701, 0.25, 0.7585], ["O", "4c", 0.1669, 0.25, 0.9039], ["O", "4c", 0.4002, 0.25, 0.3885], ["O", "8d", 0.1722, 0.5436, 0.1844]]}}, "values": {"volume_Å3_per_atom": 12.09, "density_g_per_cm3": 6.06, "formation_energy_eV_per_atom": -2.298, "band_gap_eV": 3.1, "least_direct_gap_eV": 3.24, "magnetic_order": "none"}, "measured": ["Measured at an unlisted temperature: a = 6.921 Å, b = 5.713 Å and c = 8.021 Å (Park et al., Solid State Sciences 5, 565, 2003; COD 1533961). The relaxed volume is 6.7% larger. In the measured cell, the relaxed fractional coordinates put every atom within 0.09 Å of its measured place."], "notes_on_the_results": {"notes": ["Relaxed PbAlO(BO₃): space group Pnma, 28 atoms in the primitive cell, 12.09 Å³ per atom, 6.06 g/cm³", "Neighbours: Pb has 4 O (2 at 2.35, 1 at 2.37 and 1 at 2.38 Å) [PbO₄, all to one side, with angles of 68, 76, 94 and 126°]. Al has 6 O (2 at 1.84, 2 at 1.96 and 2 at 2.04 Å) [AlO₆ octahedron, uneven bonds, angles 81 to 99°]. B has 3 O at 1.39 Å. O1 has 1 B at 1.39 Å and 2 Al at 2.04 Å. O2 has 2 Al at 1.84 Å (104° apart) and 2 Pb at 2.37 and 2.38 Å. O3 has 1 B at 1.39 Å, 1 Al at 1.96 Å (B–O–Al 128°) and 1 Pb at 2.35 Å. The shortest Al–Al distance is 2.91 Å, Pb–Al 3.32 Å and Pb–Pb 3.84 Å.", "Formation energy: −2.298 eV per atom, from fcc Pb (space group Fm-3m), fcc Al (space group Fm-3m), α-rhombohedral B (space group R-3m) and O₂ molecules.", "Magnetism: no moments survive from a start with parallel spins.", "Band gap (PBE): 3.10 eV, indirect, from Γ to a point near k = (0, 0.27, 0.25). The least direct gap is 3.24 eV, at a point near k = (0, 0.13, 0). Spin–orbit coupling, which is left out, may narrow this gap. In our tests on 186 insulators with lead, pooled over methods from PBE and r²SCAN to hybrids and G₀W₀, it took 0.3 eV off the gap in the median, and up to 1.4. Here k is in the reciprocal axes of the conventional cell."]}, "run_times": {"this_calculation": ["PBE single point, 2 runs (28 atoms): 16 s (120 k-points) and 18 s (36 k-points, spin-polarised) on 4 vCPUs (AMD EPYC).", "PBE relaxation (28 atoms, 36 k-points, 8 steps): 32 s on 4 vCPUs (AMD EPYC).", "PBE single point with band energies (28 atoms, 36 k-points, bands at 56 k-points): 5 s on 16 vCPUs (AMD EPYC).", "PBE single point with band energies (28 atoms, 36 k-points, bands at 21 k-points): 19 s on 4 vCPUs (AMD EPYC).", "Together these used 7.0 vCPU-minutes."]}}